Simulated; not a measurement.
{"what": "the Si 2p and O 1s XPS lines at a defect", "defect": "a dangling bond on Si, backed by three Si", "place": "0.8 Å into the Si₀.₇₅Ge₀.₂₅ from interface 2, strained Si₀.₇₅Ge₀.₂₅(001) under SiO₂", "stack": "SiO₂ on strained Si₀.₇₅Ge₀.₂₅(001)", "series": ["XPS lines: the dangling bonds of one stack, in a stack of SiO₂ on strained Si₀.₇₅Ge₀.₂₅(001)", "XPS lines: the dangling bond left at site 110 in a stack of SiO₂ on Si(001) (model 3), and in stacks of the same bonding, by the channel's share of Ge"], "model": "The clean cell has 208 atoms and is 10.9 × 10.9 Å in the plane. It repeats 18 Å of Si₀.₇₅Ge₀.₂₅ and 12 Å of amorphous SiO₂, with no vacuum. In the plane the Si₀.₇₅Ge₀.₂₅ has r²SCAN's lattice constant of Si (a = 5.444 Å). The alloy is ordered, but its atoms that bond to the film's anions are all Si, and so are those that bear H. Its band edges are those of a 16-atom cell of another order, which in r²SCAN lay within 0.06 eV (about 10% of the gap) of the mean of six random 64-atom ones. The film is one small, fully bonded network of about 2.2 g/cm³, which stands in for the glass. The channel's atoms with one, two and three bonds to O number 2, 5 and 2 at interface 1, and 2, 5 and 0 at interface 2. The cell has the bonds of a model of SiO₂ on Si(001). That is one of 48 networks that were annealed by switching bonds under a model of springs, with six H atoms on chosen sorts of site. The learned potential PET-MAD relaxed the lowest, and r²SCAN chose among eight for a low energy, a clean gap, a small field in the channel and a usual density. The cell was aged until 47 anneals and pushes with PET-MAD proposed nothing that r²SCAN put 0.01 eV lower. r²SCAN then relaxed its atoms and its period. A real interface has many local structures, and this is only one. The disorder of so small a cell leaves a built-in field of about 0.5 V/nm in the film, in HSE06, which shifts its levels with depth. The alloy's order has two planes of pure Si and two of half Ge in turn, which a trend with depth will follow. The three planes beside interface 2 have no Ge.", "method": "XPS binding energies by ΔSCF in VASP 6.6.1, with plane waves to 420 eV and PAW potentials, in the screened hybrid HSE06, the meta-GGA r²SCAN and the GGA PBEsol, each self-consistent. A binding energy is the total energy with one core electron taken from one atom, less the ground state's, with the atoms held. The valence electrons relax about the hole. The hole is spherical and has no spin, and the other core electrons are frozen, so there are no multiplets, spin–orbit splittings, satellites or widths. The structures were relaxed beforehand in our DFT code's HSE06. The runs have the one k-point (¼, ¼, ¼). The electron leaves the cell, and the hole's periodic images are removed by this study's own solution of Komsa and Pasquarello's model, with the layers' calculated optical permittivities. That leaves a lone hole at its nearest interface, with the thick layer on each side going on for ever, and with any layer of under 8.5 Å between them as it is. No layer has free carriers. The defect has the lowest form that a search found near its site, from starts that were built by rule or proposed by learned potentials. It's named as it was built, and its bonds show what it became. Only a few of the added and near atoms have a hole. Most near ones were picked for a bond to an added atom or for the largest change of their potential in our DFT code, so they aren't typical. Each charge has the spin that a search for lower electronic states found in our DFT code, and keeps it with the hole. Of the charges that stayed at the defect, those given are up to three that HSE06 has lowest as the Fermi level crosses the gap of Si₀.₇₅Ge₀.₂₅, with the one at its top, and the neutral one of a bare O vacancy. None under −4 was tried, and those over +4 only for some impurities and added protons. The defect's own images are removed by that model too, with static permittivities, and its cell is lined up with the clean stack at the far atoms. The PAW files are Ge_d_GW, H, O and Si_GW. VASP's warning from BRMIX comes once, as a charged cell's run starts from neutral atoms' densities, and is harmless there. Where mixing didn't settle, a run went on by direct minimisation, and any error from FEXCP is that first try's.", "known_errors": "Against measurements, this study's HSE06 values (r²SCAN's at metals) were off on average by 0.32 eV (28.4%) in 55 shifts of atoms at interfaces or defects (with the right sign in 50 of the 51 of 0.3 eV or more), 0.33 eV (12.1%) in 16 shifts between layers (with the right sign in 16 of the 16 of 0.3 eV or more) and 0.42 eV (42% of a typical shift of 1 eV) in 38 lines counted from another element's or from a metal's Fermi level. Our marks are 25% with nine right signs in ten for each of the first two groups, and 0.5 eV for the third. By those, the first misses. Without GeO₂'s values, whose miss led us to change Ge's PAW file, the first group was 0.29 eV (26.6%) off, and the first misses. 49 more measured values have no calculated one. A measured peak's assignment to a bonding is itself often inferred, and some were measured on another shell, as Ga's and Ge's 3d. Of the shifts in the first two groups, Si's 36 were 0.20 eV (10.8%) off; O's 12 were 0.50 eV (32.1%) off. As a test of the frozen core, HSE06's shifts between gas molecules were set against all-electron ΔSCF in PySCF: Si 2p was, on average over 5 shifts, 0.26 eV (12%) too large; O 1s was, on average over 15 shifts, 0.02 eV (1%) off. In r²SCAN, a cell of twice the area moved six shifts in three clean stacks by up to 0.04 eV (4% of a shift of 1 eV), and a 4 × 4 mesh of k-points by up to 0.01. A shift between two layers includes this model's interface dipole. Its error can only be judged from the band offsets, which have the functional's own error too. Over this study's defects the size checks average 0.02, 0.03 and 0.07 eV at charges 0, ±1 and ±2 (about 9, 3 and 6% of the initial-state changes), though far-reaching forms have none. At ±3 and ±4, where few have one, the correction for the defect's images averages 0.4 eV (25%). No higher charge has one, so those are the least sure. ", "notes": ["An unpaired electron splits the lines of the atoms that it lies on, and the values are of the mean.", "No value is given where it wasn't run, as r²SCAN's hole had drawn electrons into an empty level. That is so in HSE06 for Si7 in charge 0.", "No value is given where the hole pulls an empty level under the filled ones, and draws electrons into it, which sudden photoemission need not do. That is so in r²SCAN and PBEsol for Si7 in charge 0."], "conventions": "A shift is positive where the binding energy is higher, and counts from a layer's mean line in the clean stack: Si 2p from that of the Si₀.₇₅Ge₀.₂₅ and O 1s from that of the amorphous SiO₂. A mean line is that of the layer's regular inner atoms, with their mean initial state and the mean screening of up to three of them. A shift's initial-state part is that of the core's Kohn–Sham level in the ground state, and its final-state part is the rest, which comes from how the hole is screened. Each binding energy is calculated as a difference from the same line in a gas, and put on an absolute scale by the measured Si 2p at 107.3 eV in SiH₄ (as given in Ozaki, arXiv:1607.05544, 2016) and O 1s at 539.9 eV in H₂O (as given in Huang, J. Chem. Theory Comput., 20, 7990, 2024). A shift uses no measured value. The valence edge of Si₀.₇₅Ge₀.₂₅ is its bulk's, at the layer's middle in the clean stack, in each functional's own bands, and a crystal's includes spin–orbit coupling. Its distance from this cell's last filled level is our DFT code's, with r²SCAN's for PBEsol. A measurement from the Fermi level is higher by that level's height over the edge. An IAO charge is an atom's charge in our DFT code's intrinsic atomic orbitals, in HSE06, without the hole. Atoms keep their numbers in the clean stack. A depth counts from the plane that divides two layers, which an interface's own atoms can lie on either side of. Both interfaces are strained Si₀.₇₅Ge₀.₂₅(001) under SiO₂. Added atoms follow the last. A change is an atom's binding energy with the defect, less its own in the clean stack. Places in Å count from the defect's centre, with z across the layers. A size check is what a cell of twice the area, relaxed again, would add to a line's initial-state part, going by the potential at that atom in our DFT code's HSE06. The values don't include it.", "mean_lines_of_the_clean_stack": [{"line": "Si 2p", "layer": "Si₀.₇₅Ge₀.₂₅", "inner_atoms": 56, "of_which_a_hole_counts_in_the_mean": 1, "shift_eV": "the zero", "Si 2p binding energy from the valence edge of Si₀.₇₅Ge₀.₂₅, eV": {"HSE06": 99.41, "r²SCAN": 99.53, "PBEsol": 99.84}, "standard_deviation_of_their_initial_state_shifts_in_PBEsol_eV": 0.09, "slope_of_the_layer's_initial_state_shifts_along_z_in_PBEsol_eV_per_nm": -0.04, "part of the line that is screening by the other layers, in the continuum model, eV": 0.02}, {"line": "Si 2p", "layer": "amorphous SiO₂", "inner_atoms": 17, "of_which_a_hole_counts_in_the_mean": 3, "shift_eV": {"HSE06": 4.19, "r²SCAN": 4.3, "PBEsol": 3.9}, "Si 2p binding energy from the valence edge of Si₀.₇₅Ge₀.₂₅, eV": {"HSE06": 103.6, "r²SCAN": 103.83, "PBEsol": 103.75}, "standard_deviation_of_their_initial_state_shifts_in_PBEsol_eV": 0.22, "slope_of_the_layer's_initial_state_shifts_along_z_in_PBEsol_eV_per_nm": 0.67, "part of the line that is screening by the other layers, in the continuum model, eV": -0.24}, {"line": "O 1s", "layer": "amorphous SiO₂", "inner_atoms": 28, "of_which_a_hole_counts_in_the_mean": 3, "shift_eV": "the zero", "O 1s binding energy from the valence edge of Si₀.₇₅Ge₀.₂₅, eV": {"HSE06": 532.59, "r²SCAN": 532.88, "PBEsol": 533.03}, "standard_deviation_of_their_initial_state_shifts_in_PBEsol_eV": 0.15, "slope_of_the_layer's_initial_state_shifts_along_z_in_PBEsol_eV_per_nm": 0.67, "part of the line that is screening by the other layers, in the continuum model, eV": -0.24}], "the_same_atoms_in_the_clean_stack": [{"atom": "Si7", "place": "0.8 Å into the Si₀.₇₅Ge₀.₂₅ from interface 2", "bonds_angstrom": {"H110": 1.48, "Si15": 2.361, "Si16": 2.373, "Si8": 2.418}, "iao_charge": 0.1, "Si 2p shift, eV": {"HSE06": 0.14, "r²SCAN": 0.15, "PBEsol": 0.08}, "parts_of_PBEsol's_shift_eV": {"initial_state": -0.12, "final_state": 0.2}}, {"atom": "O185", "place": "0.8 Å into the amorphous SiO₂ from interface 2", "bonds_angstrom": {"Si129": 1.625, "Si8": 1.663}, "bond_angles_degrees": [130], "iao_charge": -0.89, "O 1s shift, eV": {"HSE06": -1.12, "r²SCAN": -1.14, "PBEsol": -1.12}, "parts_of_PBEsol's_shift_eV": {"initial_state": -0.08, "final_state": -1.04}}], "with_the_defect": [{"charge": "0", "net_spin_moment_mu_B": 1, "hirshfeld_spins_in_dft's_HSE06": {"Si7": 0.56}, "Fermi levels at which our DFT code's HSE06 has it lowest of the charges that stayed at the defect, in eV over the valence edge of Si₀.₇₅Ge₀.₂₅ where that layer comes nearest, in a gap of 0.91 eV": [0.0, 0.68], "place": "0.8 Å into the Si₀.₇₅Ge₀.₂₅ from interface 2", "atoms_with_a_hole": [{"atom": "Si7", "which": "0.0 Å from the defect's centre", "place": "0.9 Å into the Si₀.₇₅Ge₀.₂₅ from interface 2", "bonds_angstrom": {"Si15": 2.346, "Si16": 2.351, "Si8": 2.411}, "bond_angles_degrees": [109, 110, 110], "iao_charge": -0.02, "size_check_eV": -0.01}, {"atom": "O185", "which": "3.4 Å from the defect's centre", "place": "0.8 Å into the amorphous SiO₂ from interface 2", "bonds_angstrom": {"Si129": 1.626, "Si8": 1.661}, "bond_angles_degrees": [130], "iao_charge": -0.89, "O 1s shift, eV": {"HSE06": -1.12, "r²SCAN": -1.15, "PBEsol": -1.14}, "parts_of_PBEsol's_shift_eV": {"initial_state": -0.07, "final_state": -1.07}, "change_eV": {"HSE06": 0.0, "r²SCAN": -0.01, "PBEsol": -0.03}, "parts_of_PBEsol's_change_eV": {"initial_state": 0.0, "final_state": -0.03}, "size_check_eV": 0.0}], "near_atoms_angstrom": {"Si7": [0.0, 0.0, 0.0], "Si15": [-1.9, 0.82, 1.1], "Si16": [0.84, -1.86, 1.16], "Si8": [1.67, 1.73, -0.1], "O175": [-2.24, -2.14, -1.14], "O185": [1.91, 2.21, -1.68], "Si23": [-0.62, 2.17, 2.55], "Si24": [2.22, -0.56, 2.53], "O186": [-0.38, -2.09, -2.99], "Si11": [3.51, 0.83, 1.12], "Si14": [0.81, 3.48, 1.24], "Si128": [-1.97, -2.06, -2.74], "Si32": [0.82, 0.82, 3.86], "Si4": [-3.54, 1.95, -0.2], "Si6": [1.96, -3.59, 0.01], "Si20": [-3.28, -0.59, 2.43], "O146": [2.2, -1.49, -3.17]}, "PBEsol's initial-state changes of the near atoms' lines, with no hole, eV": {"Si7 2p": 0.24, "Si15 2p": 0.05, "Si16 2p": 0.01, "Si8 2p": 0.07, "O175 1s": 0.01, "O185 1s": 0.0, "Si23 2p": 0.03, "Si24 2p": 0.02, "O186 1s": 0.02, "Si11 2p": 0.01, "Si14 2p": 0.01, "Si128 2p": 0.0, "Si32 2p": -0.01, "Si4 2p": -0.01, "Si6 2p": 0.0, "Si20 2p": 0.0, "O146 1s": -0.02}}, {"charge": "−1", "net_spin_moment_mu_B": 0, "Fermi levels at which our DFT code's HSE06 has it lowest of the charges that stayed at the defect, in eV over the valence edge of Si₀.₇₅Ge₀.₂₅ where that layer comes nearest, in a gap of 0.91 eV": [0.68, 0.91], "place": "0.5 Å into the Si₀.₇₅Ge₀.₂₅ from interface 2", "atoms_with_a_hole": [{"atom": "Si7", "which": "0.0 Å from the defect's centre", "place": "0.5 Å into the Si₀.₇₅Ge₀.₂₅ from interface 2", "bonds_angstrom": {"Si15": 2.379, "Si16": 2.39, "Si8": 2.41}, "bond_angles_degrees": [100, 102, 102], "iao_charge": -0.29, "Si 2p shift, eV": {"HSE06": -1.4, "r²SCAN": -1.36, "PBEsol": -1.17}, "parts_of_PBEsol's_shift_eV": {"initial_state": -1.08, "final_state": -0.09}, "change_eV": {"HSE06": -1.54, "r²SCAN": -1.51, "PBEsol": -1.25}, "parts_of_PBEsol's_change_eV": {"initial_state": -0.96, "final_state": -0.29}, "size_check_eV": -0.01}, {"atom": "O185", "which": "3.3 Å from the defect's centre", "place": "0.8 Å into the amorphous SiO₂ from interface 2", "bonds_angstrom": {"Si129": 1.612, "Si8": 1.677}, "bond_angles_degrees": [134], "iao_charge": -0.9, "O 1s shift, eV": {"HSE06": -1.7, "r²SCAN": -1.69, "PBEsol": -1.58}, "parts_of_PBEsol's_shift_eV": {"initial_state": -0.55, "final_state": -1.03}, "change_eV": {"HSE06": -0.58, "r²SCAN": -0.55, "PBEsol": -0.47}, "parts_of_PBEsol's_change_eV": {"initial_state": -0.47, "final_state": 0.0}, "size_check_eV": 0.0}], "near_atoms_angstrom": {"Si7": [0.0, 0.0, 0.0], "Si15": [-1.75, 0.84, 1.37], "Si16": [0.86, -1.72, 1.42], "Si8": [1.67, 1.73, 0.22], "O175": [-2.19, -2.12, -0.82], "O185": [1.98, 2.29, -1.32], "O186": [-0.34, -2.11, -2.72], "Si23": [-0.57, 2.22, 2.85], "Si24": [2.28, -0.52, 2.83], "Si128": [-1.91, -2.02, -2.41], "O146": [2.26, -1.45, -2.85], "Si11": [3.55, 0.89, 1.44], "Si14": [0.89, 3.52, 1.57], "Si4": [-3.45, 1.98, 0.14], "O167": [-2.56, -0.65, -2.99], "Si6": [2.0, -3.5, 0.36], "O161": [-2.85, 2.72, -1.21]}, "PBEsol's initial-state changes of the near atoms' lines, with no hole, eV": {"Si7 2p": -0.96, "Si15 2p": -0.43, "Si16 2p": -0.47, "Si8 2p": -0.53, "O175 1s": -0.28, "O185 1s": -0.47, "O186 1s": -0.29, "Si23 2p": -0.38, "Si24 2p": -0.38, "Si128 2p": -0.26, "O146 1s": -0.29, "Si11 2p": -0.35, "Si14 2p": -0.37, "Si4 2p": -0.36, "O167 1s": -0.26, "Si6 2p": -0.36, "O161 1s": -0.31}}], "agreement_of_the_functionals_on_the_changes": {"margin": 0.1, "all methods": {"on_each_atom's_sign": {"agree": 2, "disagree": 0, "too_close_to_tell": 1}, "on_each_pair's_order": {"agree": 3, "disagree": 0}}, "r²SCAN against HSE06": {"on_each_atom's_sign": {"agree": 2, "disagree": 0, "too_close_to_tell": 1}, "on_each_pair's_order": {"agree": 3, "disagree": 0}, "mean_difference": 0.0167, "mean_absolute_difference_as_percent_of_the_mean_size": 3.3, "mean_absolute_difference_in_changes_between_atoms_as_percent_of_their_mean_size": 2.6}, "PBEsol against HSE06": {"on_each_atom's_sign": {"agree": 2, "disagree": 0, "too_close_to_tell": 1}, "on_each_pair's_order": {"agree": 3, "disagree": 0}, "mean_difference": 0.123, "mean_absolute_difference_as_percent_of_the_mean_size": 20.3, "mean_absolute_difference_in_changes_between_atoms_as_percent_of_their_mean_size": 20.8}}, "median minutes for one hole on 32 CPUs, with each functional starting from the last one's orbitals": {"PBEsol": 4.2, "r²SCAN": 5.3, "HSE06": 23.5}, "run_times": ["single points of the ground state in VASP, in PBEsol, then r²SCAN, then HSE06, 3 runs (207 to 208 atoms): 2,149 to 5,525 s each on 32 vCPUs (AMD EPYC).", "single points with a core hole in VASP, in PBEsol, then r²SCAN, then HSE06, 12 runs (207 to 208 atoms): 1,120 to 3,051 s each on 32 vCPUs (AMD EPYC, Intel Xeon).", "single points with a core hole in VASP, in PBEsol, then r²SCAN (207 atoms): 888 s on 32 vCPUs (AMD EPYC)."]}